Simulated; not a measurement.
{"material": "amorphous SiO₂/largely crystalline HfO₂ with an oxide layer of 75% P and 25% Pr", "family": "dipole layers between amorphous silica and largely crystalline hafnia", "design": {"dopant": "P", "codopant": "Pr", "share": 25}, "added_cations_1e14_per_cm2": {"P": 5.44, "Pr": 1.81}, "method": "Learned potentials made this structure. NEP89 quenched the two films, and PET-MAD relaxed them, and then, with every mass set to 25 u, melted the middle of the stack at 5000 K, held it at 3200 K for 4.5 ps, cooled it to 1400 K in 9 ps and then to 100 K, and relaxed it. r²SCAN in our DFT code at 500 eV (PAW, Γ point, dipole correction) then relaxed it for up to 12 steps, towards 0.12 eV/Å. Atoms tagged 0 stayed where the potentials put them, and those tagged 2 moved as one body. The undoped stacks' and crystalline oxides' values were calculated beforehand in our DFT code, with the same PAW files. A threshold shift is the vacuum step of a blank, which is the same stack with a layer of HfO₂, less this stack's. The learned potential is poor for open 4f shells, so it melted La in place of Pr, and only the DFT relaxation tells the two apart. There Pr is trivalent, with its 4f electrons held in the core, so their levels are left out of the gap. In trials with P alone, no chain of bonds joined the silica to the hafnia in 3 of 16 cells. The shift of such a cell is that of two separate faces with the oxide between them, and not of a bonded gate stack.", "check_against_measurements": "This method missed its check: for six elements, differences between mean shifts were 0.32 V off, where 0.25 was allowed and predicting no change gives 0.44. That supports a large change's direction, and not its size. The other quantities are unchecked. No measured shift was compared for P. No measured shift was compared for Pr.", "limits": "There is no silicon channel, gate metal or fixed charge, and the layer was put at the interface by hand. The potentials have no explicit long-range electrostatics. PET-MAD's energies favour large dipoles more than r²SCAN's do, so it probably exaggerates differences between layers. The slab's free faces can set its gap. The melt's height is fixed by an assumed volume for each oxide, which the added thickness mostly repeats.", "note": "This is one small glass. Its step scatters from glass to glass by 0.6 to 1.2 V, depending on the layer, so only the mean of many is a prediction. A state's shares are as our DFT code divides it among the atoms, and another division would give other shares.", "caution": "Some of these results are doubtful; see the notes after them.", "zero_of_the_shifts": "The blank only adds HfO₂ to HfO₂, which should shift nothing, yet its vacuum step lies 0.26 ± 0.05 V from that of the stack with no layer, for an unknown cause. So the zero of these shifts is unsure by about that much, and those from the blank were mostly more negative than the measured ones.", "threshold_shift_of_all_cells_V": {"mean": -0.481, "standard_error": 0.098, "cells": 127, "mean_from_the_stack_with_no_layer": -0.208}, "r2SCAN": {"vacuum_step_hafnia_less_silica_eV": -0.106, "slab_gap_eV": 3.957, "highest_filled_state_shares": {"Si": 0.0, "O": 0.96, "Hf": 0.04, "P": 0.0, "Pr": 0.0}, "lowest_empty_state_shares": {"Si": 0.03, "O": 0.48, "Hf": 0.39, "P": 0.01, "Pr": 0.09}, "threshold_shift_V": -1.976, "largest_force_left_eV_per_angstrom": 0.093, "dopants": {"P": {"effective_coordination_number": 3.92, "oxygen_bond_angstrom": 1.534, "share_of_its_oxygens_on_Si": 0.26, "share_of_its_oxygens_on_Hf": 0.52}, "Pr": {"effective_coordination_number": 4.48, "oxygen_bond_angstrom": 2.36, "share_of_its_oxygens_on_Si": 0.33, "share_of_its_oxygens_on_Hf": 0.22}}, "Si_O_Si_bridges": 43, "oxygens_on_one_Si": 10, "O_O_bonds": 0}, "structure_from_the_learned_potentials": {"cell_angstrom": [10.5, 10.5, 30.0], "elements": "Si Si Si O O Si O Si O O O O O Si O Si O Si O O O Si O O Si O O O O O Si Si Si O Si Si O Si O O O O Si O Si O O O O O Si Si O O O Si Si O O O Si O O Si O O O O O O O O Hf O O O Hf O O O O O O O O O O O Hf Hf O O O O Hf O Hf Hf Hf Hf Hf O O O O Hf O Hf O Hf Hf O O O O Hf O O Hf O Hf Hf Hf O O Hf Hf O Hf Hf O O O O Hf O O O O O O O O O O O O P O O O O P O P O P O O O O O O O P Pr O Pr O P", "tags": "10000010011110101010001000001111110011000001101000111111111011110110100012221221221222211111122111212121121212221121112221122111221221211122122111111111111111111111111111", "positions_angstrom": [[3.931, 6.478, 11.941], [4.351, 6.326, 8.832], [2.448, 8.462, 7.983], [2.838, 4.144, 6.143], [7.627, 9.33, 5.285], [5.653, 1.527, 7.732], [5.073, 0.849, 9.059], [7.677, 0.293, 5.98], [6.146, 0.677, 6.413], [1.019, 3.9, 13.254], [10.4, 6.926, 13.755], [3.816, 6.359, 10.341], [3.287, 7.69, 12.733], [7.079, 5.138, 6.085], [7.334, 9.546, 10.575], [1.261, 4.443, 6.393], [0.515, 6.221, 10.059], [0.442, 7.311, 6.334], [4.801, 9.336, 10.703], [1.574, 8.473, 6.6], [0.241, 3.421, 5.592], [9.214, 2.897, 5.908], [9.346, 5.587, 11.933], [8.537, 1.519, 5.249], [8.112, 7.9, 5.915], [5.745, 7.101, 8.674], [7.882, 7.853, 7.536], [10.353, 6.924, 7.784], [1.519, 3.936, 10.606], [9.399, 10.267, 12.002], [0.132, 7.579, 9.269], [8.868, 9.982, 10.466], [8.391, 4.939, 10.727], [9.492, 4.146, 9.818], [7.291, 6.694, 8.525], [4.309, 4.074, 6.821], [6.053, 0.823, 12.071], [6.282, 7.219, 13.403], [3.362, 9.729, 8.331], [4.557, 2.524, 7.134], [8.149, 4.062, 5.524], [8.451, 0.153, 7.397], [8.473, 1.536, 8.266], [9.583, 8.644, 9.884], [4.023, 10.32, 9.68], [7.405, 5.312, 7.677], [1.467, 8.468, 9.252], [3.285, 7.091, 7.897], [7.002, 2.208, 8.336], [9.685, 7.836, 5.481], [6.102, 9.791, 11.61], [10.147, 3.43, 13.932], [7.943, 6.316, 9.95], [3.111, 5.163, 12.504], [9.426, 2.296, 12.997], [10.122, 0.8, 12.964], [2.696, 1.094, 12.084], [9.05, 0.913, 9.683], [1.16, 0.972, 12.526], [4.376, 4.826, 8.256], [2.158, 3.954, 12.084], [5.522, 6.264, 12.319], [3.148, 2.653, 12.202], [0.512, 4.67, 9.543], [0.984, 4.418, 8.012], [2.895, 0.552, 10.602], [7.122, 9.758, 16.349], [9.368, 2.627, 7.506], [6.276, 8.738, 12.858], [7.318, 6.586, 5.351], [1.026, 5.926, 5.755], [5.529, 4.662, 5.896], [3.186, 9.732, 20.869], [3.73, 6.423, 22.929], [6.217, 1.176, 24.688], [3.73, 9.922, 22.93], [9.808, 2.947, 20.281], [6.259, 6.423, 22.731], [1.012, 6.419, 22.752], [7.173, 5.194, 19.755], [6.216, 4.674, 24.685], [3.417, 1.169, 24.749], [4.576, 6.49, 18.905], [8.657, 8.171, 24.751], [0.971, 4.669, 24.708], [6.217, 8.179, 24.681], [8.986, 2.916, 22.936], [8.598, 3.467, 18.744], [7.772, 8.765, 18.027], [5.329, 6.148, 16.626], [9.993, 8.208, 21.183], [2.033, 5.172, 19.767], [7.475, 8.019, 20.051], [6.259, 9.93, 22.727], [2.268, 6.42, 24.332], [2.607, 9.756, 15.145], [5.97, 6.673, 20.566], [3.25, 8.025, 18.382], [10.104, 1.168, 23.231], [0.515, 0.384, 18.48], [7.51, 9.921, 24.316], [4.768, 8.225, 21.14], [1.013, 9.921, 22.75], [9.484, 9.701, 19.02], [10.179, 4.76, 21.078], [2.268, 2.918, 24.331], [0.53, 2.293, 19.004], [10.101, 4.668, 23.234], [3.798, 4.735, 17.157], [7.509, 6.42, 24.318], [2.268, 9.92, 24.332], [8.986, 9.919, 22.934], [1.768, 0.119, 19.919], [4.511, 0.833, 21.012], [6.261, 2.919, 22.728], [3.758, 4.528, 19.315], [6.338, 4.18, 17.63], [3.726, 7.409, 16.544], [7.509, 2.917, 24.317], [3.417, 8.17, 24.748], [4.848, 4.672, 23.212], [5.385, 1.039, 19.264], [0.759, 6.504, 20.593], [1.014, 2.914, 22.749], [3.732, 2.921, 22.932], [8.573, 9.668, 20.777], [4.636, 3.036, 16.546], [4.077, 2.581, 18.588], [4.847, 8.174, 23.21], [4.849, 1.172, 23.211], [7.028, 10.381, 19.288], [0.973, 8.171, 24.708], [8.655, 4.667, 24.749], [9.411, 8.129, 16.92], [10.102, 8.17, 23.234], [6.686, 7.222, 17.518], [9.436, 1.104, 21.056], [2.289, 7.902, 20.194], [0.973, 1.172, 24.708], [8.659, 1.167, 24.75], [5.458, 3.971, 15.052], [8.987, 6.42, 22.939], [3.416, 4.672, 24.746], [3.635, 0.364, 13.209], [4.108, 9.71, 18.897], [10.387, 6.81, 18.787], [9.171, 4.716, 14.205], [7.14, 3.906, 18.947], [10.141, 0.346, 14.552], [5.661, 6.934, 14.834], [9.293, 0.951, 16.903], [7.878, 6.759, 13.552], [6.34, 0.42, 15.824], [6.952, 1.327, 14.807], [3.626, 0.269, 14.771], [3.553, 1.684, 15.342], [0.2, 7.494, 17.453], [4.802, 4.925, 20.981], [7.28, 4.034, 11.388], [1.282, 8.651, 17.706], [5.046, 10.197, 15.16], [6.481, 2.73, 19.681], [10.393, 2.703, 15.368], [5.758, 1.243, 17.019], [9.241, 6.087, 13.378], [6.174, 2.865, 13.008], [1.169, 0.888, 16.545], [2.154, 7.48, 14.692], [0.846, 6.556, 16.462], [10.341, 1.203, 15.873]]}, "structure_after_r2SCAN": {"cell_angstrom": [10.5, 10.5, 30.0], "elements": "Si Si Si O O Si O Si O O O O O Si O Si O Si O O O Si O O Si O O O O O Si Si Si O Si Si O Si O O O O Si O Si O O O O O Si Si O O O Si Si O O O Si O O Si O O O O O O O O Hf O O O Hf O O O O O O O O O O O Hf Hf O O O O Hf O Hf Hf Hf Hf Hf O O O O Hf O Hf O Hf Hf O O O O Hf O O Hf O Hf Hf Hf O O Hf Hf O Hf Hf O O O O Hf O O O O O O O O O O O O P O O O O P O P O P O O O O O O O P Pr O Pr O P", "tags": "10000010011110101010001000001111110011000001101000111111111011110110100012221221221222211111122111212121121212221121112221122111221221211122122111111111111111111111111111", "positions_angstrom": [[3.894, 6.463, 11.907], [4.351, 6.326, 8.832], [2.448, 8.462, 7.983], [2.838, 4.144, 6.143], [7.627, 9.33, 5.285], [5.653, 1.527, 7.732], [5.089, 0.838, 9.05], [7.677, 0.293, 5.98], [6.146, 0.677, 6.413], [1.068, 3.963, 13.242], [10.277, 7.078, 13.604], [3.744, 6.375, 10.304], [3.091, 7.568, 12.698], [7.079, 5.138, 6.085], [7.28, 9.635, 10.494], [1.261, 4.443, 6.393], [0.488, 6.217, 10.059], [0.442, 7.311, 6.334], [4.756, 9.352, 10.703], [1.574, 8.473, 6.6], [0.241, 3.421, 5.592], [9.214, 2.897, 5.908], [9.292, 5.544, 11.93], [8.537, 1.519, 5.249], [8.112, 7.9, 5.915], [5.745, 7.101, 8.674], [7.882, 7.853, 7.536], [10.353, 6.924, 7.784], [1.532, 3.933, 10.596], [9.298, 10.318, 11.986], [0.116, 7.581, 9.278], [8.836, 10.002, 10.444], [8.349, 4.907, 10.723], [9.48, 4.127, 9.827], [7.291, 6.694, 8.525], [4.309, 4.074, 6.821], [5.94, 0.878, 12.022], [6.229, 7.288, 13.334], [3.362, 9.729, 8.331], [4.557, 2.524, 7.134], [8.149, 4.062, 5.524], [8.451, 0.153, 7.397], [8.473, 1.536, 8.266], [9.56, 8.648, 9.894], [4.015, 10.333, 9.661], [7.405, 5.312, 7.677], [1.454, 8.465, 9.243], [3.285, 7.091, 7.897], [7.002, 2.208, 8.336], [9.685, 7.836, 5.481], [6.072, 9.852, 11.572], [10.178, 3.504, 13.917], [7.943, 6.302, 9.94], [3.307, 5.011, 12.425], [9.427, 2.406, 12.956], [10.061, 0.89, 12.876], [2.616, 1.057, 11.969], [9.077, 0.927, 9.663], [1.062, 1.04, 12.324], [4.376, 4.826, 8.256], [2.2, 3.92, 12.065], [5.509, 6.399, 12.176], [3.146, 2.578, 12.184], [0.499, 4.663, 9.551], [0.984, 4.418, 8.012], [2.84, 0.6, 10.468], [7.041, 9.681, 16.143], [9.368, 2.627, 7.506], [6.326, 8.812, 12.807], [7.318, 6.586, 5.351], [1.026, 5.926, 5.755], [5.529, 4.662, 5.896], [2.904, 9.463, 20.69], [3.415, 6.161, 22.727], [5.902, 0.915, 24.486], [3.415, 9.66, 22.729], [9.512, 2.704, 20.169], [5.944, 6.161, 22.529], [0.697, 6.157, 22.55], [6.92, 4.907, 19.648], [5.901, 4.412, 24.483], [3.102, 0.907, 24.547], [4.338, 6.246, 18.726], [8.342, 7.909, 24.549], [0.656, 4.408, 24.506], [5.902, 7.917, 24.479], [8.671, 2.654, 22.735], [8.325, 3.181, 18.608], [7.521, 8.5, 17.804], [5.092, 5.92, 16.337], [9.683, 7.94, 20.968], [1.756, 4.958, 19.578], [7.194, 7.754, 19.814], [5.944, 9.668, 22.525], [1.954, 6.158, 24.13], [2.516, 9.754, 15.105], [5.697, 6.418, 20.376], [2.996, 7.747, 18.211], [9.789, 0.906, 23.03], [0.247, 0.206, 18.34], [7.195, 9.659, 24.114], [4.466, 7.956, 20.938], [0.698, 9.659, 22.549], [9.214, 9.468, 18.791], [9.875, 4.538, 20.887], [1.953, 2.656, 24.129], [0.282, 2.087, 18.933], [9.786, 4.406, 23.032], [3.544, 4.516, 17.014], [7.194, 6.159, 24.116], [1.953, 9.658, 24.13], [8.671, 9.657, 22.733], [1.5, -0.144, 19.728], [4.206, 0.577, 20.821], [5.946, 2.657, 22.527], [3.472, 4.3, 19.139], [6.093, 3.901, 17.527], [3.459, 7.141, 16.349], [7.194, 2.655, 24.116], [3.102, 7.908, 24.546], [4.533, 4.41, 23.01], [5.107, 0.764, 19.09], [0.443, 6.265, 20.386], [0.699, 2.652, 22.547], [3.417, 2.659, 22.731], [8.285, 9.414, 20.558], [4.48, 2.891, 16.454], [3.838, 2.348, 18.386], [4.532, 7.912, 23.008], [4.534, 0.91, 23.01], [6.743, 10.11, 19.102], [0.658, 7.91, 24.507], [8.34, 4.405, 24.547], [9.157, 7.868, 16.684], [9.787, 7.908, 23.032], [6.46, 6.97, 17.259], [9.16, 0.823, 20.862], [1.987, 7.664, 19.978], [0.658, 0.91, 24.507], [8.344, 0.905, 24.548], [5.277, 4.106, 15.041], [8.672, 6.158, 22.737], [3.101, 4.41, 24.545], [3.458, 0.153, 13.025], [3.841, 9.444, 18.696], [10.147, 6.556, 18.539], [9.236, 4.806, 14.228], [6.876, 3.621, 18.845], [10.158, 0.396, 14.436], [5.493, 7.0, 14.693], [9.173, 0.945, 16.718], [7.782, 6.715, 13.531], [6.201, 0.331, 15.681], [6.73, 1.386, 14.754], [3.549, 0.181, 14.586], [3.527, 1.641, 15.032], [-0.052, 7.219, 17.196], [4.511, 4.676, 20.795], [7.204, 4.029, 11.367], [1.05, 8.37, 17.404], [4.964, 10.095, 14.929], [6.21, 2.442, 19.568], [10.428, 2.725, 15.324], [5.52, 1.02, 16.9], [9.176, 6.128, 13.342], [5.956, 2.933, 12.963], [1.084, 0.832, 16.504], [1.904, 7.565, 14.655], [0.569, 6.279, 16.19], [10.302, 1.216, 15.788]]}, "notes_on_the_results": {"known_limit": "Where our DFT code holds a lanthanide's 4f shell in the core, it uses pslibrary's PAW files with an added f projector. That projector was set by agreement with VASP, so a repeat in VASP isn't wholly independent. "}, "run_times": ["melt and quench of 2 cells with the learned potential PET-MAD, 64 runs (170 atoms): 2,153 to 7,219 s each on 4 vCPUs (AMD EPYC, Intel Xeon).", "r²SCAN relaxation in our DFT code, 128 runs (170 atoms): 154 to 1,458 s each on 16 vCPUs (AMD EPYC, Intel Xeon).", "HSE06 single point in our DFT code, 4 runs (170 atoms): 589 to 889 s each on 16 vCPUs (AMD EPYC, Intel Xeon)."]}